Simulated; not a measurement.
{"material": "amorphous Si₂₅Sb₇Te₆₈", "family": "selector and phase-change alloys", "design": {"base": "Te", "second": "Sb", "second_percent": 7, "third": "Si", "third_percent": 25, "fourth": null, "fourth_percent": 0}, "nominal_atomic_percent": {"Sb": 7.0, "Si": 25.0, "Te": 68.0}, "method": "One cell of this glass, which learned potentials quenched from the melt and DFT then relaxed. One cell's values scatter about the glass's. The melts were cooled under a load, which was chosen to bring six trial glasses near their measured densities. So fast a quench leaves more disorder than a real glass has, and the composition may really crystallise or unmix. VASP then calculated the cells in r²SCAN+rVV10 at one k-point, without spin. A cell counts as relaxed if no force is over 0.15 eV/Å. A learned potential proposes how the ions follow a strain or a field, and directions in which it slides are pinned. That can leave one cell's modulus a fifth too high. The moduli are Voigt's averages, an upper bound. Neighbours are counted within 0.4 Å of the sum of their covalent radii but not across four-membered rings, and their means are over the atoms. The mean bond length averages each kind of bond's median. The formation energy is from the elements' crystals and molecules, whose runs had their own cutoff and k-meshes, with no correction. The electrons' responses are plain r²SCAN's. The spectrum is of independent electrons on a finer mesh, with the empty bands raised by HSE06's shift. Tauc's line is fitted where α is 100,000 to 400,000 per cm. The index is at 1550 nm, from that spectrum alone. The index leaves out the defects' absorption, below the Tauc gap or under 0.25 eV in r²SCAN. A nearly gapless cell's index can be a fifth from the others'.", "check_against_measurements": {"summary": "Against measurements on chalcogenide films and glasses, this method's mean error, and its root-mean-square error in a change, were: density 3% low and 4% (32 cases, and 1 with no value); Young's modulus 14% low and 20% (32 cases); index 7% high and 11% (18 cases); dielectric constant κ 4% high and 24% (8 cases, and 2 with no value); Tauc gap 22% low and 29% (27 cases). Over amorphous materials of all sorts, they were 1% high and 2% for 50 bond lengths, and 1% high and 13% for 53 coordination numbers. Between like materials the Tauc gap did no better than predicting no change. There were too few cases to judge dielectric constant κ. No formation energy or thermal conductivity was compared.", "properties": {"density": {"bar": "met", "least_change_taken_as_resolved": "10%"}, "Young's modulus": {"bar": "missed, with an error in a change of 20%, against a bar of 13% and 44% for predicting no change", "least_change_taken_as_resolved": "22%"}, "refractive index": {"bar": "missed, with an error in a change of 11%, against a bar of 3.5% and 22% for predicting no change", "least_change_taken_as_resolved": "13%"}, "mean bond length": {"bar": "missed, with an error in a change of 2.7% among films, against a bar of 2% and 22% for predicting no change", "least_change_taken_as_resolved": "4%"}, "mean coordination number": {"bar": "missed, with an error in a change of 13% (15% among films), against a bar of 10% and 69% for predicting no change", "least_change_taken_as_resolved": "17%"}}, "failed": {"Tauc gap, between like materials": "an error in a change of 29%, against a bar of 9% and 24% for predicting no change"}}, "atoms_in_the_cell": {"Sb": 6, "Si": 25, "Te": 67}, "density_g_per_cm3": 4.67, "youngs_modulus_gpa": 18.765, "mean_coordination": 2.633, "mean_bond_length_angstrom": 2.616, "formation_energy_ev_per_atom": 0.019, "bulk_modulus_gpa": 13.943, "shear_modulus_gpa": 7.355, "failures": [], "structure_from_the_learned_potential": {"cubic_cell_side_angstrom": 15.203, "positions_angstrom": {"Sb": [[6.668, 8.047, 6.551], [2.652, 3.671, 12.196], [1.087, 9.505, 9.433], [0.319, 11.876, 0.001], [11.839, 1.628, 8.719], [4.066, 1.695, 8.198]], "Si": [[10.233, 0.404, 4.699], [14.813, 12.466, 11.353], [14.902, 2.733, 3.2], [10.868, 1.7, 1.306], [7.955, 10.842, 4.456], [5.552, 4.84, 6.512], [0.18, 8.892, 4.989], [8.195, 3.664, 0.226], [4.814, 14.22, 10.759], [8.692, 0.236, 10.234], [13.763, 9.082, 3.36], [4.556, 9.099, 9.93], [11.932, 10.889, 11.192], [9.557, 13.245, 6.836], [4.895, 5.205, 8.779], [11.719, 7.252, 10.419], [2.398, 4.975, 0.752], [10.644, 2.666, 12.68], [13.679, 7.517, 7.255], [8.479, 9.951, 1.478], [4.293, 3.919, 15.046], [1.777, 8.753, 1.646], [1.035, 14.601, 2.791], [10.876, 3.523, 2.747], [10.191, 8.844, 13.679]], "Te": [[0.734, 4.924, 14.09], [10.135, 5.513, 9.623], [9.468, 2.788, 4.696], [2.796, 8.392, 11.532], [14.449, 1.871, 11.749], [11.062, 9.415, 9.339], [12.843, 3.337, 6.633], [6.909, 9.89, 14.732], [4.443, 6.808, 5.391], [10.042, 10.942, 5.933], [11.697, 15.0, 2.73], [2.509, 5.749, 9.389], [5.595, 13.582, 8.436], [9.708, 5.316, 1.45], [5.929, 11.225, 5.822], [2.707, 0.833, 3.98], [7.977, 5.497, 6.481], [0.677, 13.834, 13.179], [14.136, 10.026, 6.91], [3.635, 7.066, 1.505], [3.649, 1.728, 14.063], [5.515, 3.232, 10.166], [11.543, 7.982, 3.893], [8.533, 1.195, 0.659], [3.41, 9.746, 7.797], [2.427, 13.165, 1.332], [6.319, 7.263, 9.482], [8.795, 2.054, 8.578], [12.023, 7.276, 12.956], [8.023, 14.526, 5.313], [6.819, 0.05, 11.932], [11.734, 14.595, 6.554], [10.544, 0.253, 11.995], [14.963, 1.029, 1.33], [13.303, 11.582, 2.922], [3.102, 13.81, 7.113], [12.291, 2.593, 14.604], [1.976, 3.594, 7.67], [14.891, 13.265, 4.516], [14.082, 6.669, 9.597], [11.358, 6.862, 6.541], [0.309, 6.53, 5.834], [8.869, 13.034, 9.265], [1.784, 4.215, 3.115], [14.143, 10.169, 12.256], [2.162, 9.967, 3.885], [2.735, 0.368, 10.604], [7.995, 7.594, 13.655], [14.642, 7.86, 1.337], [14.943, 1.741, 5.577], [4.258, 13.691, 4.638], [10.881, 9.351, 0.872], [2.394, 9.996, 14.762], [12.655, 13.087, 10.187], [13.166, 4.545, 3.023], [5.45, 2.543, 5.639], [6.106, 4.25, 1.529], [10.009, 11.204, 12.77], [14.653, 0.701, 9.303], [6.194, 10.638, 11.106], [4.249, 12.211, 12.231], [12.247, 3.756, 10.934], [8.487, 4.029, 12.888], [7.837, 8.501, 3.459], [4.736, 5.439, 13.082], [8.214, 12.271, 2.392], [1.34, 12.281, 9.564]]}}, "structure_relaxed_by_dft": {"cubic_cell_side_angstrom": 15.254, "positions_angstrom": {"Sb": [[6.685, 7.995, 6.598], [1.915, 3.23, 12.136], [1.012, 9.46, 9.345], [0.414, 11.925, 0.056], [11.96, 1.749, 8.738], [4.445, 1.747, 8.236]], "Si": [[10.33, 0.448, 4.782], [14.89, 12.443, 11.364], [14.914, 2.785, 3.152], [10.919, 1.704, 1.369], [8.003, 11.012, 4.554], [5.648, 4.732, 6.66], [0.205, 8.802, 4.859], [8.175, 3.58, 0.259], [4.892, 14.302, 10.882], [8.668, 0.309, 10.388], [13.845, 9.142, 3.24], [4.49, 9.161, 9.915], [11.982, 10.88, 11.251], [9.644, 13.352, 6.985], [4.914, 5.197, 8.92], [11.738, 7.26, 10.443], [2.343, 4.862, 0.544], [10.676, 2.714, 12.817], [13.701, 7.549, 7.205], [8.562, 10.104, 1.524], [4.152, 3.71, 14.792], [1.815, 8.682, 1.438], [1.113, 14.649, 2.832], [10.891, 3.533, 2.794], [10.195, 8.844, 13.742]], "Te": [[0.5, 4.87, 14.098], [10.18, 5.403, 9.759], [9.552, 2.821, 4.795], [2.739, 8.223, 11.414], [14.602, 1.782, 11.987], [11.139, 9.431, 9.344], [12.89, 3.483, 6.68], [6.988, 10.038, 14.829], [4.455, 6.654, 5.55], [10.064, 11.033, 6.09], [11.838, 15.123, 2.835], [2.476, 5.683, 9.358], [5.708, 13.59, 8.586], [9.537, 5.279, 1.604], [5.941, 11.36, 5.88], [2.696, 0.873, 4.089], [8.053, 5.504, 6.605], [0.703, 13.797, 13.215], [14.344, 10.034, 6.816], [3.652, 6.968, 1.067], [3.282, 1.519, 14.003], [5.721, 3.581, 10.716], [11.538, 8.116, 3.649], [8.596, 1.134, 0.698], [3.371, 9.816, 7.756], [2.532, 13.273, 1.324], [6.323, 7.399, 9.453], [8.592, 2.107, 8.731], [12.061, 7.325, 12.991], [8.121, 14.593, 5.406], [6.842, 0.082, 12.135], [11.835, 14.687, 6.646], [10.606, 0.319, 12.071], [15.058, 0.983, 1.346], [13.295, 11.657, 3.081], [3.268, 14.465, 7.335], [12.341, 2.604, 14.719], [2.368, 3.549, 7.46], [15.059, 13.258, 4.531], [14.074, 6.652, 9.561], [11.391, 7.096, 6.381], [0.264, 6.471, 5.819], [8.878, 13.144, 9.413], [1.733, 4.321, 2.953], [14.199, 10.157, 12.283], [2.234, 9.779, 3.725], [2.767, 0.324, 10.421], [7.978, 7.645, 13.847], [14.669, 7.947, 1.167], [14.991, 1.911, 5.572], [4.303, 13.794, 4.792], [10.977, 9.549, 0.838], [2.427, 10.046, 14.687], [12.67, 13.108, 10.303], [13.182, 4.601, 2.895], [5.673, 2.461, 5.658], [5.906, 3.923, 1.318], [10.017, 11.19, 12.797], [14.704, 0.857, 9.376], [6.076, 10.626, 11.243], [4.252, 12.327, 12.382], [12.226, 3.865, 11.07], [8.556, 4.118, 13.036], [7.861, 8.685, 3.494], [4.683, 5.259, 12.827], [8.365, 12.424, 2.485], [1.363, 12.226, 9.578]]}}, "run_times": ["melt and quench on a learned NEP in LAMMPS, and an anneal on PET-MAD-S 1.6, 6 runs (98 to 102 atoms): 596 to 817 s each on 4 vCPUs (AMD EPYC, Intel Xeon).", "r²SCAN+rVV10 relaxation in VASP, 6 runs (98 to 102 atoms): 779 to 1,560 s each on 16 vCPUs (AMD EPYC, Intel Xeon).", "r²SCAN response to a field in VASP, 4 runs (98 to 102 atoms): 1,437 to 4,308 s each on 16 vCPUs (AMD EPYC, Intel Xeon).", "r²SCAN+rVV10 force constants in VASP, 4 runs (98 to 102 atoms): 568 to 947 s each on 16 vCPUs (AMD EPYC, Intel Xeon).", "r²SCAN+rVV10 elastic constants in VASP, 6 runs (98 to 102 atoms): 904 to 3,047 s each on 16 vCPUs (AMD EPYC, Intel Xeon).", "HSE06 levels in VASP, 4 runs (98 to 102 atoms): 179 to 633 s each on 16 vCPUs (AMD EPYC, Intel Xeon).", "r²SCAN optical spectrum in VASP, 4 runs (98 to 102 atoms): 420 to 823 s each on 16 vCPUs (AMD EPYC, Intel Xeon)."]}